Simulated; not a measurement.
{"material": "amorphous SiO₂/largely crystalline HfO₂ with an oxide layer of Al", "family": "dipole layers between amorphous silica and largely crystalline hafnia", "design": {"dopant": "Al", "codopant": null, "share": 50}, "added_cations_1e14_per_cm2": {"Al": 7.26}, "method": "Learned potentials made this structure. NEP89 quenched the two films, and PET-MAD relaxed them, and then, with every mass set to 25 u, melted the middle of the stack at 5000 K, held it at 3200 K for 4.5 ps, cooled it to 1400 K in 9 ps and then to 100 K, and relaxed it. r²SCAN at 500 eV (PAW, Γ point, dipole correction) then relaxed it for up to 12 steps, towards 0.12 eV/Å. Atoms tagged 0 stayed where the potentials put them, and those tagged 2 moved as one body. The undoped stacks' and crystalline oxides' values were calculated beforehand in the DFT code, with the same PAW files. A threshold shift is the vacuum step of a blank, which is the same stack with a layer of HfO₂, less this stack's.", "check_against_measurements": "This method missed its check: for six elements, differences between mean shifts were 0.32 V off, where 0.25 was allowed and predicting no change gives 0.44. That supports a large change's direction, and not its size. The other quantities are unchecked. Measured with Al alone, in other stacks: +40 mV for each 10¹⁴/cm² (Suarez-Segovia et al., IEEE Electron Device Letters), and +0.12 V for 0.56 nm of its oxide (Zheng et al., IEEE Transactions on Electron Devices, 2022).", "limits": "There is no silicon channel, gate metal or fixed charge, and the layer was put at the interface by hand. The potentials have no explicit long-range electrostatics. PET-MAD's energies favour large dipoles more than r²SCAN's do, so it probably exaggerates differences between layers. The slab's free faces can set its gap. The melt's height is fixed by an assumed volume for each oxide, which the added thickness mostly repeats.", "note": "This is one small glass. Its step scatters from glass to glass by 0.6 to 1.2 V, depending on the layer, so only the mean of many is a prediction. A state's shares are as the DFT code divides it among the atoms, and another division would give other shares.", "zero_of_the_shifts": "The blank only adds HfO₂ to HfO₂, which should shift nothing, yet its vacuum step lies 0.26 ± 0.05 V from that of the stack with no layer, for an unknown cause. So the zero of these shifts is unsure by about that much, and those from the blank were mostly more negative than the measured ones.", "threshold_shift_of_all_cells_V": {"mean": 0.183, "standard_error": 0.08, "cells": 128, "mean_from_the_stack_with_no_layer": 0.448}, "r2SCAN": {"vacuum_step_hafnia_less_silica_eV": -1.713, "slab_gap_eV": 4.451, "highest_filled_state_shares": {"Si": 0.0, "O": 0.95, "Hf": 0.05, "Al": 0.0}, "lowest_empty_state_shares": {"Si": 0.0, "O": 0.39, "Hf": 0.61, "Al": 0.0}, "threshold_shift_V": 0.186, "largest_force_left_eV_per_angstrom": 0.195, "dopants": {"Al": {"effective_coordination_number": 4.29, "oxygen_bond_angstrom": 1.833, "share_of_its_oxygens_on_Si": 0.5, "share_of_its_oxygens_on_Hf": 0.41}}, "Si_O_Si_bridges": 41, "oxygens_on_one_Si": 14, "O_O_bonds": 0}, "structure_from_the_learned_potentials": {"cell_angstrom": [10.5, 10.5, 29.0], "elements": "Si Si O O Si O Si O Si Si O O O O O O Si O O Si O O Si O O O O O Si O O O O Si O O Si Si O O Si O Si Si O O Si Si O O O O O O Si O O O O O O O Si O O Si O Si Si O O Si O O O Hf Hf O Hf Hf O Hf Hf O O O O O O Hf O O O O O O O O O Hf Hf O O O Hf Hf O O O Hf O O O O Hf O Hf O O Hf Hf O Hf Hf Hf Hf O O O O O Hf O Hf O O O O O Hf O O O Hf Al Al Al O O O O O Al O O O Al Al Al O O O Al O", "tags": "10101111000111100010000110110000000110011110001110101001110001100001000111221222111212212211122122212112111212222121112212112121112222112121112211111111111111111111", "positions_angstrom": [[0.652, 3.431, 12.225], [3.743, 7.962, 6.526], [9.176, 5.918, 13.31], [6.683, 7.696, 8.42], [10.168, 6.124, 12.009], [1.254, 7.844, 9.827], [6.584, 8.397, 14.42], [2.706, 5.628, 9.586], [7.82, 4.75, 7.579], [2.595, 2.684, 7.855], [5.491, 1.182, 6.692], [4.738, 3.193, 13.01], [2.276, 3.395, 12.192], [4.405, 0.801, 13.911], [6.025, 9.51, 10.446], [7.615, 5.301, 9.097], [2.109, 6.927, 8.835], [10.08, 1.79, 8.691], [4.063, 8.055, 11.638], [6.416, 6.373, 9.305], [4.412, 10.348, 8.654], [3.906, 3.559, 8.174], [4.159, 0.345, 7.118], [5.864, 9.417, 15.458], [6.409, 8.74, 12.85], [9.396, 4.462, 7.415], [10.336, 5.77, 15.747], [4.887, 1.126, 11.29], [6.806, 7.455, 6.809], [1.114, 6.364, 7.703], [6.284, 1.548, 9.188], [2.072, 2.208, 9.291], [2.573, 7.153, 5.673], [4.028, 4.717, 9.295], [5.128, 5.672, 8.642], [10.19, 0.057, 13.108], [10.117, 8.005, 9.935], [6.64, 1.864, 7.623], [7.368, 5.939, 6.553], [6.387, 1.989, 15.911], [0.544, 9.948, 11.904], [0.093, 4.695, 11.426], [7.49, 2.086, 14.686], [9.496, 8.738, 6.881], [3.752, 9.564, 6.226], [1.523, 3.654, 7.182], [5.21, 1.652, 12.795], [0.698, 1.609, 9.916], [4.407, 4.168, 10.742], [0.493, 5.216, 5.486], [6.257, 6.897, 10.831], [6.892, 3.44, 7.346], [8.279, 8.491, 14.834], [9.544, 8.254, 8.442], [1.056, 6.641, 6.111], [9.445, 6.748, 10.682], [9.911, 9.124, 11.07], [1.202, 0.221, 10.612], [3.296, 7.754, 8.09], [2.926, 1.389, 6.964], [8.011, 1.134, 7.225], [0.139, 3.455, 13.755], [3.705, 4.127, 12.201], [10.473, 7.84, 5.928], [5.292, 7.533, 6.193], [9.605, 1.288, 7.197], [10.063, 10.273, 6.816], [5.375, 0.382, 9.901], [0.107, 3.94, 6.478], [7.954, 8.522, 6.339], [10.096, 2.412, 6.089], [5.639, 8.291, 11.457], [3.2, 2.282, 19.639], [8.425, 9.144, 19.61], [1.856, 4.002, 21.697], [8.576, 0.501, 23.079], [7.018, 2.196, 18.028], [4.574, 7.507, 21.504], [3.329, 0.503, 23.089], [5.99, 2.253, 21.979], [5.504, 3.959, 17.699], [4.559, 0.526, 15.833], [1.789, 2.19, 18.189], [9.826, 4.005, 21.493], [0.514, 2.246, 19.83], [9.825, 0.504, 21.497], [4.625, 2.256, 23.455], [8.487, 2.216, 19.585], [4.575, 0.507, 21.501], [0.742, 5.753, 21.979], [0.482, 5.747, 19.632], [2.826, 9.897, 15.897], [0.468, 3.761, 17.721], [9.824, 7.504, 21.494], [1.855, 7.505, 21.699], [5.633, 9.474, 19.853], [9.873, 2.256, 23.453], [7.433, 9.254, 23.503], [7.432, 5.749, 23.508], [6.872, 9.298, 18.323], [5.99, 9.253, 21.981], [5.712, 5.503, 19.802], [8.106, 3.881, 17.833], [2.182, 2.254, 23.514], [9.844, 7.504, 19.36], [9.546, 0.474, 19.336], [2.966, 4.399, 18.119], [2.183, 9.254, 23.514], [0.334, 0.731, 17.703], [3.327, 7.503, 23.091], [7.104, 0.503, 21.687], [4.575, 4.011, 21.503], [1.855, 0.503, 21.701], [2.72, 0.085, 18.415], [0.742, 2.253, 21.983], [5.736, 2.253, 19.723], [6.928, 5.642, 18.162], [8.491, 5.87, 19.363], [9.874, 9.25, 23.453], [8.578, 7.5, 23.08], [9.625, 3.979, 19.3], [7.431, 2.251, 23.502], [4.342, 0.549, 19.46], [1.351, 9.431, 17.432], [0.741, 9.252, 21.982], [1.419, 5.563, 17.157], [7.105, 4.003, 21.689], [0.509, 9.251, 19.57], [8.667, 1.059, 15.041], [0.418, 9.242, 15.419], [7.101, 7.501, 21.695], [3.327, 4.003, 23.09], [9.874, 5.751, 23.45], [8.578, 4.001, 23.078], [9.474, 7.914, 17.43], [5.471, 0.442, 17.771], [4.624, 5.754, 23.465], [3.43, 2.263, 16.583], [2.182, 5.754, 23.51], [4.425, 3.959, 19.46], [1.04, 6.835, 12.449], [1.659, 7.461, 17.626], [4.626, 9.256, 23.46], [5.988, 5.751, 21.986], [2.012, 9.068, 14.533], [9.482, 10.071, 14.605], [6.742, 5.236, 14.942], [5.11, 4.71, 15.246], [0.083, 2.278, 11.248], [6.418, 7.501, 17.786], [6.784, 1.694, 13.266], [7.763, 5.974, 16.136], [4.036, 3.972, 16.504], [8.06, 0.455, 17.855], [3.032, 7.618, 14.313], [5.935, 6.846, 14.469], [2.676, 7.448, 12.507], [4.009, 6.099, 14.589], [9.608, 4.644, 14.462], [7.918, 3.777, 14.631], [2.858, 5.271, 15.793], [3.615, 5.604, 12.901], [9.088, 7.144, 15.91], [1.815, 9.247, 12.752]]}, "structure_after_r2SCAN": {"cell_angstrom": [10.5, 10.5, 29.0], "elements": "Si Si O O Si O Si O Si Si O O O O O O Si O O Si O O Si O O O O O Si O O O O Si O O Si Si O O Si O Si Si O O Si Si O O O O O O Si O O O O O O O Si O O Si O Si Si O O Si O O O Hf Hf O Hf Hf O Hf Hf O O O O O O Hf O O O O O O O O O Hf Hf O O O Hf Hf O O O Hf O O O O Hf O Hf O O Hf Hf O Hf Hf Hf Hf O O O O O Hf O Hf O O O O O Hf O O O Hf Al Al Al O O O O O Al O O O Al Al Al O O O Al O", "tags": "10101111000111100010000110110000000110011110001110101001110001100001000111221222111212212211122122212112111212222121112212112121112222112121112211111111111111111111", "positions_angstrom": [[0.402, 3.422, 12.202], [3.743, 7.962, 6.526], [9.186, 6.102, 13.474], [6.683, 7.696, 8.42], [10.058, 6.113, 12.039], [1.224, 7.812, 9.84], [6.455, 8.34, 14.329], [2.71, 5.632, 9.596], [7.82, 4.75, 7.579], [2.595, 2.684, 7.855], [5.491, 1.182, 6.692], [4.303, 3.008, 13.013], [1.998, 3.629, 11.99], [4.298, 0.519, 13.646], [6.028, 9.55, 10.437], [7.615, 5.301, 9.097], [2.109, 6.927, 8.835], [10.08, 1.79, 8.691], [4.006, 8.0, 11.443], [6.416, 6.373, 9.305], [4.412, 10.348, 8.654], [3.906, 3.559, 8.174], [4.159, 0.345, 7.118], [5.71, 9.229, 15.488], [6.217, 8.811, 12.81], [9.396, 4.462, 7.415], [10.406, 5.61, 15.622], [4.639, 1.14, 11.112], [6.806, 7.455, 6.809], [1.114, 6.364, 7.703], [6.284, 1.548, 9.188], [2.072, 2.208, 9.291], [2.573, 7.153, 5.673], [4.028, 4.717, 9.295], [5.128, 5.672, 8.642], [10.327, 0.039, 13.077], [10.09, 8.019, 9.931], [6.64, 1.864, 7.623], [7.368, 5.939, 6.553], [6.181, 1.824, 15.56], [0.565, 9.932, 11.792], [-0.452, 4.598, 11.52], [7.291, 2.002, 14.363], [9.496, 8.738, 6.881], [3.752, 9.564, 6.226], [1.523, 3.654, 7.182], [4.967, 1.572, 12.626], [0.699, 1.607, 9.894], [4.369, 4.088, 10.724], [0.493, 5.216, 5.486], [6.274, 6.914, 10.828], [6.892, 3.44, 7.346], [8.126, 8.496, 14.65], [9.544, 8.254, 8.442], [1.056, 6.641, 6.111], [9.376, 6.832, 10.748], [9.856, 9.225, 10.967], [1.255, 0.225, 10.549], [3.296, 7.754, 8.09], [2.926, 1.389, 6.964], [8.011, 1.134, 7.225], [-0.019, 3.383, 13.754], [3.521, 4.088, 12.106], [10.473, 7.84, 5.928], [5.292, 7.533, 6.193], [9.605, 1.288, 7.197], [10.063, 10.273, 6.816], [5.351, 0.391, 9.861], [0.107, 3.94, 6.478], [7.954, 8.522, 6.339], [10.096, 2.412, 6.089], [5.574, 8.302, 11.381], [2.96, 2.018, 19.183], [8.094, 8.843, 19.089], [1.627, 3.709, 21.289], [8.347, 0.208, 22.671], [6.779, 1.939, 17.65], [4.345, 7.213, 21.095], [3.1, 0.21, 22.68], [5.761, 1.959, 21.57], [5.335, 3.616, 17.362], [4.213, 0.374, 15.562], [1.508, 1.823, 17.773], [9.598, 3.712, 21.084], [0.276, 1.93, 19.429], [9.597, 0.211, 21.088], [4.396, 1.963, 23.047], [8.265, 1.944, 19.162], [4.346, 0.214, 21.092], [0.514, 5.46, 21.57], [0.289, 5.517, 19.121], [2.465, 9.814, 15.588], [0.336, 3.455, 17.356], [9.595, 7.211, 21.085], [1.626, 7.212, 21.29], [5.362, 9.178, 19.386], [9.644, 1.962, 23.045], [7.204, 8.961, 23.094], [7.204, 5.456, 23.099], [6.49, 9.076, 17.76], [5.761, 8.96, 21.572], [5.552, 5.214, 19.4], [7.944, 3.602, 17.385], [1.954, 1.96, 23.106], [9.41, 7.258, 19.002], [9.256, 0.17, 18.921], [2.87, 4.255, 17.811], [1.955, 8.96, 23.105], [0.035, 0.402, 17.312], [3.099, 7.21, 22.682], [6.876, 0.21, 21.279], [4.346, 3.717, 21.095], [1.626, 0.21, 21.292], [2.418, -0.236, 18.116], [0.513, 1.96, 21.574], [5.524, 1.955, 19.392], [6.738, 5.32, 17.751], [8.271, 5.545, 18.978], [9.645, 8.956, 23.045], [8.35, 7.206, 22.671], [9.45, 3.68, 18.849], [7.203, 1.957, 23.094], [4.05, 0.262, 19.096], [1.045, 9.016, 17.163], [0.512, 8.959, 21.573], [1.349, 5.415, 17.031], [6.876, 3.71, 21.28], [0.223, 8.943, 19.255], [8.459, 0.951, 14.671], [0.151, 8.745, 15.038], [6.873, 7.208, 21.287], [3.099, 3.71, 22.681], [9.645, 5.457, 23.042], [8.349, 3.707, 22.67], [9.67, 7.729, 17.074], [5.168, 0.322, 17.421], [4.396, 5.461, 23.056], [3.202, 2.1, 16.207], [1.953, 5.46, 23.101], [4.246, 3.656, 19.09], [1.053, 6.591, 12.332], [1.911, 7.276, 17.301], [4.398, 8.962, 23.051], [5.759, 5.458, 21.578], [1.811, 8.838, 14.282], [9.317, 9.957, 14.363], [6.693, 5.2, 14.646], [5.088, 4.682, 15.105], [0.007, 2.218, 11.212], [6.357, 7.185, 17.349], [6.562, 1.708, 12.934], [7.919, 5.804, 15.737], [3.872, 3.803, 16.172], [7.774, 0.177, 17.438], [2.986, 7.528, 14.14], [5.878, 6.788, 14.282], [2.673, 7.29, 12.328], [3.915, 6.015, 14.47], [9.437, 4.561, 14.5], [7.745, 3.666, 14.322], [2.751, 5.093, 15.519], [3.611, 5.578, 12.752], [9.258, 7.088, 15.4], [1.755, 9.046, 12.523]]}, "run_times": ["melt and quench of 2 cells with the learned potential PET-MAD, 64 runs (164 atoms): 2,243 to 5,578 s each on 4 vCPUs (AMD EPYC, Intel Xeon).", "r²SCAN relaxation, 128 runs (164 atoms): 92 to 671 s each on 16 vCPUs (AMD EPYC, Intel Xeon).", "HSE06 single point, 4 runs (164 atoms): 344 to 856 s each on 16 vCPUs (AMD EPYC, Intel Xeon)."]}